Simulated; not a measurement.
{"fragment": "AlCl3", "formula": "AlCl3", "covered_by": "Rh*, 16 in the cell, or 15.8 a nm²", "face": "RhAl(110)", "about": "Part of a network of reactions for the thermal atomic layer deposition of RhAl on itself. The slab was cut from the crystal at rev-vdW-DF2's lattice (a = 2.990 Å), and is 6.4 Å thick, with its lowest 50% of atoms held and Al and Rh outermost. In rev-vdW-DF2 it had the lowest surface energy of 8 endings of 5 low-index faces that aren't polar, each in its smallest cell, at chemical potentials midway between those of the film's equilibria with its two neighbouring solids. In rev-vdW-DF2's tests of this slab with Cl, CO and an adatom, a finer k-mesh than the energies' moved an energy of adsorption by up to 0.04 eV (2.3%), a wider cell (where the site was the same) by 0.009 eV (0.5%), and more held layers by 0.06 eV (3.7%), where the percentages are of those energies' mean size.", "method": "Plane-wave PAW DFT in our DFT code. rev-vdW-DF2 made the structures and vibrations, from starts that learned potentials proposed, and r²SCAN+rVV10, optB88-vdW and RPBE are single points on those structures. optB88-vdW is close kin to rev-vdW-DF2, so their agreement shows little. RPBE has no dispersion, so it binds large fragments too weakly, to the slab and to each other. A star marks what is adsorbed. Energies are electronic, with no zero-point energy unless they say so. PET-MAD ran with D3 dispersion. The slab is Al32Rh32, with its lowest 32 atoms held, in a cell of 1.01 nm² by 25 Å, with a dipole correction. Its k-mesh is 2×2 shifted for structures and 3×3 for energies, which are extrapolated from a Gaussian smearing of 0.2 eV. Each energy had a search for lower electronic states. rev-vdW-DF2's also tested for a magnet, and the other methods have spin only where it found one. In a bond or a structure the slab's atoms are marked (s) and the layer's (l), and z is from the slab's highest atom under the layer alone. Atoms count as bonded within 1.22 times the sum of their covalent radii plus 0.1 Å, and hollows of different stacking aren't told apart. Wavenumbers are with the slab held still, so by the reduced mass the stretch of a bond to one of its atoms is too low, by up to about half where that atom is much the lighter. The layer is held still too, so the stretch of a heavy atom's bond to one of its light atoms can be several times too low. The layer serves as the surface. Its atoms stay near their places in the lowest arrangement found in which all touch the slab, and none of the slab's moves by over about 1.8 Å. Each energy is taken against that layer alone. Whatever the equation names is added to the whole layer. Whether such a layer would form, or last at a process's temperature, isn't tested here.", "the_layer_alone_in_rev-vdW-DF2": {"copies_by_their_bonds": {"Rh to 1 Al and 2 Rh": 6, "Rh to 2 Al and 1 Rh": 6, "Rh to 2 Al and 2 Rh": 4}, "contacts_of_bonding_length_between_copies": {"Rh–Rh": 44}}, "known_errors": ["Against 9 binding energies of H, O and small molecules on Ru, Rh and Ir, derived from measurements, the mean absolute error was 0.33 eV (29% of the mean size) in rev-vdW-DF2, 0.49 (43%) in r²SCAN+rVV10, 0.33 (29%) in optB88-vdW and 0.29 (25%) in RPBE. In rev-vdW-DF2, all of them were too strong. RPBE's error is mostly that of NH₃ and two alkanes, which it binds too weakly or not at all. In rev-vdW-DF2, 7 differences between them of over 0.2 eV (0.61 on average) were 25% off, and 100% had the right sign. So rev-vdW-DF2 missed our pass mark (0.2 eV and 25%, with differences under 50% off and 85% right in sign). Trends between faces are barely tested. No measured case had a halogen, a precursor or a large ligand, or was on Mo or a compound.", "In all 26 whole reactions that were checked against tabulated enthalpies (of metal halides, carbonyls and RuO₄), all four methods put the way from the gaseous precursor to the film too far uphill, by a mean 1.6 to 1.9 eV a molecule (47% to 57% of the mean size). Their spread doesn't show this error, and how it's shared among the steps is unknown.", "That check is of clean faces. Among spectators only two values were checked, water's binding among O on Ru and CO's barrier to burning among O on Rh (with 0.44 of a layer, against the measured 0.5), and the mean absolute error was 0.18 eV (20% of the mean size) in rev-vdW-DF2, 0.33 (37%) in r²SCAN+rVV10, 0.18 (21%) in optB88-vdW and 0.27 (30%) in RPBE. These are too few for a pass.", "A lower arrangement may exist. A fragment that is no step's reactant has seldom had such a start.", "Of 161 random states and tops on covered faces, a search twice as long from another seed found one lower by over 0.1 eV for 29 (18%), by 1.12 eV at most, and only a higher one for 25. It found one for 1 of the 2 that had none.", "In 14 random cases with no spin in the narrower cells, VASP's r²SCAN+rVV10 gave the saddles' heights over their two ends within 0.008 eV of this program's on average (1.0% of their mean size), and 0.04 eV at worst."], "search": "The learned potential PET-MAD relaxed 112 starts, and then 64 changes to the lowest. The starts brought the free molecule down onto the layer, and as that could bond its centre to the surface, 48 more were docked. Another learned potential relaxed the lowest again, with more starts. DFT relaxed 5 of the proposed structures.", "reaction": "AlCl3(g) → AlCl3*", "its_energy_eV": {"covered": {"rev-vdW-DF2": -2.41, "r²SCAN+rVV10": -2.88, "optB88-vdW": -2.38, "RPBE": -1.07, "range": "1.81 eV, 83% of their mean size (0.50 eV without RPBE)", "signs": "agree"}}, "in_rev-vdW-DF2": {"bonded": "Al to 4 Rh; Cl to 1 Rh (×3)", "bonds_to_the_slab_Å": {"Al1–Rh(l)": [2.45, 2.62, 2.65, 2.85], "Cl2–Rh(l)": [2.6], "Cl3–Rh(l)": [2.6], "Cl4–Rh(l)": [2.46]}, "own_bonds_Å": {"Al1–Cl2": 2.19, "Al1–Cl3": 2.23, "Al1–Cl4": 2.22}, "bader_charge_e": 0.22, "bader_charges_e": {"Al1": 2.21, "Cl2": -0.68, "Cl3": -0.67, "Cl4": -0.64}, "work_function_eV": {"the_layer_alone": 5.35, "with_it": 5.42}, "wavenumbers_cm-1": "47 60 61 99 108 121 124 165 227 331 413 451", "structure_Å": "Al1 0.00 0.00 3.91; Cl2 1.99 0.54 4.65; Cl3 -1.42 1.55 4.66; Cl4 -0.84 -1.93 4.60; Rh(l) -1.14 1.21 2.10; Rh(l) 1.36 -1.38 1.81; Rh(l) 1.56 1.29 2.20; Rh(l) -1.26 -1.54 2.21"}, "notes": ["So that value says nothing of the layer's effect, and isn't given."], "doubts": ["Some of these results are doubtful; see the notes after them."], "notes_on_the_results": {"doubts": ["In rev-vdW-DF2 1 of 5 starts of AlCl3* didn't stay as they were. The lowest of those became AlCl2* + Cl*, 0.11 eV below the given state, which may be short-lived."]}, "run_times": ["a search for a fragment's layers with the learned potential PET-MAD (88 atoms): 1,387 s on 16 vCPUs (AMD EPYC).", "anneals by molecular dynamics, and relaxations with a learned potential, and not DFT (80 atoms): 131 s on one shared H100.", "relaxations with a learned potential, and not DFT, 2 runs (80 to 84 atoms): 2 to 10 s each on one shared H100.", "rev-vdW-DF2 relaxation of a slab in our DFT code, 10 runs (80 to 84 atoms): 70 to 395 s each on 16 vCPUs (AMD EPYC, Intel Xeon).", "rev-vdW-DF2 single point on a slab in our DFT code, with a search for lower electronic states, 5 runs (80 to 84 atoms): 24 to 743 s each on 16 vCPUs (AMD EPYC, Intel Xeon).", "a search for a fragment's poses with the learned potential PET-MAD (84 atoms): 482 s on 16 vCPUs (AMD EPYC).", "r²SCAN+rVV10 single point on a slab in our DFT code, with a search for lower electronic states, 2 runs (80 to 84 atoms): 115 to 124 s each on 16 vCPUs (AMD EPYC, Intel Xeon).", "optB88-vdW single point on a slab in our DFT code, with a search for lower electronic states, 2 runs (80 to 84 atoms): 48 to 69 s each on 16 vCPUs (Intel Xeon).", "RPBE single point on a slab in our DFT code, with a search for lower electronic states, 2 runs (80 to 84 atoms): 30 to 63 s each on 16 vCPUs (AMD EPYC).", "rev-vdW-DF2 force constants of an adsorbate by finite differences in our DFT code (84 atoms): 622 s on 16 vCPUs (Intel Xeon)."]}